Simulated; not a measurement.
{"formula": "Na2RuH6", "space_group": "Cmcm", "property": "refractive index and optical absorption", "method": {"name": "r²SCAN by independent particles, moved to HSE06's gap, without excitons, local fields, phonons or spin–orbit coupling", "program": "dft", "known_error": "In our tests on 54 crystals with direct gaps over 1.2 eV, it missed the refractive index measured below the gap by 3% on average, while Abbe numbers were about a quarter too high, and absorption near the edge was often only half the measured."}, "notes": ["The onsets share the error of HSE06's gap. In our tests on 13 compounds of Ru, Rh or Os without moments, to which it gave under 2.3 eV, HSE06's gap was always wider than the measured one, by 0.35 eV on average."], "caution": "Some of these results are doubtful; see the notes after them.", "structure": {"cell": {"a": 5.296, "b": 9.761, "c": 6.037}, "sites": [["Na", "8f", 0, 0.1555, 0.0029], ["Ru", "4c", 0, 0.4498, 0.25], ["H", "8f", 0, 0.4116, 0.5502], ["H", "8g", 0.1898, 0.3123, 0.25], ["H", "8g", 0.2081, 0.0083, 0.25]], "relaxed_in": "r²SCAN", "starting_structure": "a calculated one from the Alexandria database"}, "values": {"refractive_index_at_long_wavelengths": 2.17, "electronic_permittivity": 4.72, "refractive_index_at_589_nm": 2.3, "refractive_index_at_589_nm_by_polarisation": {"along a": 2.28, "along b": 2.19, "along c": 2.43}, "birefringence_at_long_wavelengths": 0.168, "birefringence_at_589_nm": 0.242, "abbe_number": null, "onset_of_direct_absorption_at_1_per_μm_eV": 2.43, "onset_above_band_gap_eV": 0.74, "onset_of_direct_absorption_at_10_per_μm_eV": 3.28, "direct_absorption_at_589_nm_per_μm": 0.66, "efficiency_of_an_ideal_solar_cell_0.5_μm_thick_by_direct_absorption_percent": 16.4}, "ground_state": {"method": "r²SCAN", "program": "dft", "energy_above_hull_meV_per_atom": 67, "magnetic_order": "none"}, "notes_on_the_results": {"notes": ["Every transition is moved up by 0.82 eV, which makes the least direct gap 1.74 eV, as in HSE06. The band gap in HSE06 is 1.69 eV, and without phonons nothing is absorbed between the two.", "The transition across r²SCAN's least direct gap, at Γ, is weak: its Kane energy 2|p|²/m is 0.15 eV, as a mean over polarisations (0.00 along a, 0.44 along b and 0.00 along c). The first transition at that point whose mean Kane energy is 1 eV or more lies 1.70 eV higher.", "Direct absorption that is under 1 per μm, but can still matter in a thick piece, begins at the least direct gap of 1.74 eV.", "Some polarisation reaches 1 per μm at 1.77 eV, and at 2.58 eV all of them do, a spread of 0.81 eV. By axis, it is first reached at 2.47 eV along a, 1.77 eV along b and 2.58 eV along c. In between, the strongest absorption falls back to 1.3 per μm, at 2.32 eV.", "Up to 9 eV, the mean ε₂, smoothed by 0.1 eV, has peaks of 3.3 at 3.5 eV, 8.1 at 5.4 eV and 7.5 at 7.3 eV.", "Light of 589 nm lies above the direct gap, so the index there is the real part of a complex one, which we haven't tested and which can change fast with the wavelength. The mean index rises by 0.1288 from 656 to 486 nm, for an Abbe number of 10.1, which doesn't count, since the crystal absorbs at or near those wavelengths.", "Sunlight (AM1.5G) offers 22.7 mA/cm² above the band gap of 1.69 eV, of which a film 500 nm thick on a mirror, with no reflection at its front, absorbs 12.9 by direct transitions. With only the radiative loss of a perfect absorber with that gap, a film's efficiency would be 16.4%.", "The remaining notes are on the crystal's structure and ground state.", "At its size, the gap in r²SCAN is typically 20 to 40% too narrow, by our tests, and can be under half the real one."]}, "run_times": {"this_property": ["HSE06 single point with band energies (18 atoms, 90 k-points, bands at 7 k-points): 16 s on 16 vCPUs (Intel Xeon).", "r²SCAN single point with independent-particle optics (18 atoms, 240 k-points, 120-point k-mesh for the optics, 91 bands, k·p interpolation between the k-points): 84 s on 4 vCPUs (Intel Xeon).", "r²SCAN single point with independent-particle optics (18 atoms, 240 k-points, 1 k-point for the optics, 32 empty bands): 14 s on 4 vCPUs (Intel Xeon).", "Together these used 11 vCPU-minutes."]}}